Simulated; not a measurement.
{"formula": "Sr5As3H", "space_group": "P6_3/mcm", "property": "lattice thermal conductivity", "of": {"temperature_K": 300}, "method": {"name": "the phonons' Boltzmann equation by relaxation times, with three-phonon and isotope scattering, and wave-like tunnelling between branches, on forces from r²SCAN+rVV10", "program": "The DFT code and phono3py 4.13, with our own scripts for the force constants", "known_error": "In our tests near 300 K, some in PBEsol, crystals that were too anharmonic for this method or had imaginary modes came out at 0.3 to 4 times the measured value."}, "notes": ["Hydrogen's zero-point motion is large, and its effect on the force constants is left out. An element's sites are numbered in the order in which the structure lists them.", "Wavevectors q are in the reciprocal axes of the conventional cell."], "caution": "Some of these results are doubtful; see the notes after them.", "values": {"conductivity_W_per_m_K": null}, "structure": {"cell": {"a": 8.932, "c": 7.053}, "sites": [["Sr", "4d", "1/3", "2/3", 0], ["Sr", "6g", 0.249, 0, 0.25], ["As", "6g", 0.6083, 0, 0.25], ["H", "2b", 0, 0, 0]], "relaxed_in": "r²SCAN+rVV10", "starting_structure": "a measured one from the Crystallography Open Database"}, "ground_state": {"method": "r²SCAN+rVV10", "program": "dft", "energy_above_hull_meV_per_atom": 0, "magnetic_order": "none"}, "notes_on_the_results": {"notes": ["The conductivity isn't settled, since the fitted force constants give imaginary phonons, among them one of 9i cm⁻¹ at q = (1/6, 0, 0) (in the Brillouin zone of P6_3/mcm), moving the atoms mostly along c, with 88% of its kinetic energy on Sr (70% on Sr2 and 18% on Sr1) and 12% on As, which may be the fit's error or a real instability.", "With the imaginary modes simply left out, phono3py gives 1.0 W/(m K) at 300 K, as a mean over directions, with principal values from 0.99 to 1.0. That is by relaxation times and tunnelling, and without four-phonon scattering. It may be far off, and counts as no value. In our test in DFT, five real crystals with modes of up to 110i cm⁻¹ came out at 0.3 to 1.9 times their measured conductivities.", "Its harmonic spectrum, by frozen waves, leaves it unsettled whether any mode is imaginary. The lowest came out at 6i cm⁻¹ at q = (1/6, 0, 0).", "The remaining notes are on the crystal's structure and ground state.", "At its size, the gap in r²SCAN+rVV10 is typically 20 to 40% too narrow, by our tests, and can be under half the real one."]}, "run_times": {"this_property": ["Drawing of randomly displaced supercells: 1 s on 4 vCPUs (AMD EPYC).", "r²SCAN+rVV10 single point, 56 runs: from 10 s (54 atoms, 4 k-points) to 45 s (90 atoms, 2×2×2 k-mesh) on 16 vCPUs (AMD EPYC), summing to 18 min.", "r²SCAN DFPT permittivity and Born charges with their ground state (18 atoms, 80 k-points, further k-points of its own for the field's response): 72 s on 16 vCPUs (AMD EPYC).", "phono3py, harmonic phonons, after a fit of force constants to given forces (18 atoms, 441 q-points): 26 s on 16 vCPUs (AMD EPYC).", "phono3py, phonon Boltzmann transport by relaxation times with three-phonon scattering, after a fit of force constants to given forces (18 atoms, 441 q-points): 80 s on 16 vCPUs (AMD EPYC).", "Together these used 5.7 vCPU-hours."]}}